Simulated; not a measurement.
{"formula": "SI2O6", "space_group": "C2/c", "property": "lattice thermal conductivity", "of": {"temperature_K": 300}, "method": {"name": "the phonons' Boltzmann equation with three-phonon, four-phonon and isotope scattering, and wave-like tunnelling between branches, on forces from r²SCAN+rVV10", "program": "The DFT code, phono3py 4.13 and FourPhonon 1.3, with our own scripts for the force constants", "known_error": "In our tests near 300 K, some in PBEsol, crystals that were too anharmonic for this method or had imaginary modes came out at 0.3 to 4 times the measured value."}, "notes": ["The crystal is taken as perfectly ordered, and any mixing of its elements on one kind of site, as in a solid solution, would usually lower the conductivity, and greatly if their masses differ widely.", "An element's sites are numbered in the order in which the structure lists them.", "Wavevectors q are in the reciprocal axes of the conventional cell.", "The values leave out spin–orbit coupling.", "The remaining notes are on the crystal's structure and ground state.", "The gap in r²SCAN+rVV10 is typically 20 to 30% too narrow, by our tests."], "caution": "Some of these results are doubtful; see the notes after them.", "values": {"conductivity_W_per_m_K": null}, "structure": {"cell": {"a": 15.198, "b": 4.681, "c": 9.826, "beta": 125.14}, "sites": [["S", "4e", 0, 0.1852, 0.25], ["I", "8f", 0.1635, 0.2898, 0.7531], ["O", "8f", 0.0215, 0.3615, 0.1471], ["O", "8f", 0.0947, 0.0025, 0.3686], ["O", "8f", 0.2159, 0.4902, 0.1417]], "relaxed_in": "r²SCAN+rVV10", "starting_structure": "a calculated one from the Materials Project"}, "ground_state": {"method": "r²SCAN+rVV10", "program": "dft", "energy_above_hull_meV_per_atom": 0, "magnetic_order": "none"}, "notes_on_the_results": {"notes": ["The conductivity isn't settled, since the calculation gives its phonons a mean width of 14.5% of their frequencies, which is too wide for the method, whose limit is 8%. That width may be the method's error, since the crystal has stiff bonds, with phonons up to 1139 cm⁻¹, and where such bonds swing, as in a molecular ion, this method can overstate four-phonon scattering. Without four-phonon scattering, whose calculated rates are unsure once they are so high, the mean width would be 3.1%. The fitted force constants give no imaginary phonon.", "Much of the heat would pass by tunnelling between modes, which this method overestimates in a crystal of weakly bound layers, chains or molecules. The solution itself came to 1.40 W/(m K), as a mean over directions. That and the figures below may be far off, and count as no values. In our tests, crystals that were too anharmonic mostly came out at 0.4 to 0.9 times their measured conductivities, but CuI at 4 times. The force constants were fitted to the forces in 78 randomly displaced supercells, with Born charges found by perturbation theory with r²SCAN.", "By direction, the solution came to 1.68 W/(m K) along a, 1.96 along b and 0.92 along c, and its principal values are 0.56, 1.68 and 1.96. The lowest lies along the normal to a and b. The lowest isn't settled, since much of it is tunnelling between modes, which this method overestimates across weakly bound layers or chains.", "The heat capacity is 1.90 MJ/(m³ K). In displacements as large as classical thermal motion's, the cubic forces are 13% of the harmonic ones. The strongest bonds set that figure, which says little of a loosely held atom. Over all the modes, most of which carry little heat, the phonons' widths are on average 14.5% of their frequencies, and would be 3.1% without four-phonon scattering. Four-phonon collisions make 33% of the scattering of those that carry the heat.", "Half of the heat is carried by phonons below 45 cm⁻¹, and nine tenths below 249, in a spectrum that reaches 1139 and whose widest gap runs from 634 to 952. Half is carried by free paths of over 5.1 nm, in modes that hold 1.8% of the heat capacity. Half is carried by phonons that are faster than 2.2 km/s, and half by those that live longer than 2.5 ps. These medians follow whichever modes still carry the heat, so more scattering can raise them.", "By frequency, in steps of 50 cm⁻¹ from zero, the shares of the heat are 56, 11, 10, 6, 7 and 6%, with 4% above 300. By branch, counted from the lowest at each wavevector, the first 6 carry 24, 14, 10, 9, 2 and 1%, and the other 48 together 39%.", "These are the 8 modes with the largest shares of the heat on this mesh of 390 wavevectors, each with its number of equivalent wavevectors, its frequency, speed and lifetime, and their joint share: branch 1 at q = (0, 0, 1/5), ×2, 3 cm⁻¹, 3.1 km/s, 22 ps, 3.5%; branch 3 at q = (0, 1/13, 1/5), ×4, 30 cm⁻¹, 3.5 km/s, 8.5 ps, 2.7%; branch 1 at q = (0, 1/13, 1/5), ×4, 19 cm⁻¹, 3.2 km/s, 8.9 ps, 2.4%; branch 4 at q = (1/3, 0, 0), ×2, 41 cm⁻¹, 4.8 km/s, 5.6 ps, 2.2%; branch 1 at q = (1/3, 1/13, 0), ×4, 16 cm⁻¹, 2.6 km/s, 11 ps, 1.9%; branch 2 at q = (0, 1/13, 0), ×2, 19 cm⁻¹, 3.3 km/s, 16 ps, 1.7%; branch 3 at q = (1/3, 0, −1/5), ×2, 39 cm⁻¹, 4.5 km/s, 4.6 ps, 1.5%; branch 1 at q = (1/3, 1/13, −2/5), ×4, 25 cm⁻¹, 2.9 km/s, 8.7 ps, 1.5%. The modes nearest Γ also stand for the longer waves that the mesh misses, so their shares, and those of the lowest frequencies, depend on the mesh. The four-phonon rates are sampled at random, so the lifetime and share of a mode that is scattered mostly that way can be far off.", "It would be 82% higher without four-phonon scattering, the same with one isotope of each element, and the same by relaxation times, which treat every collision as resisting the flow. The rise without four-phonon scattering is more than those collisions' share suggests, partly since it rests on modes with little other scattering, which are sampled coarsely. Tunnelling between modes gives 34% of it, or 0.48 W/(m K), which is left out of the shares of the heat above. Our own correction for the longest sound waves, which phono3py's mesh samples poorly, gives 8% of the conductivity. In grains of 100 nm, whose walls scatter every phonon, it is 1.29 W/(m K), or 92% as much. That includes 0.48 W/(m K) of tunnelling, which was calculated again with the walls' scattering added to the modes' widths. Of the heat in those grains, tunnelling aside, half is carried below 50 cm⁻¹ and nine tenths below 252, and the lowest three branches carry 44%. Tunnelling isn't calculated again for the mean values without four-phonon scattering and with one isotope of each element, but is held at 0.48 W/(m K).", "By the fitted force constants, the lowest optical mode at Γ is 36 cm⁻¹, moving the atoms mostly along b, with 78% of its kinetic energy on I and 18% on O (12% on O3); and the lowest mode of the waves that double the cell, at q = (0, 0, 1/2), is 22 cm⁻¹, moving the atoms mostly along a, with 69% of its kinetic energy on I and 23% on O. Under 40 cm⁻¹ the fit can be off by tens of cm⁻¹, and can hide a weak instability. A mode can be low because its atoms are heavy, so these shares needn't show which atom is held most loosely.", "At 300 K its phonons are strongly damped. Heat then also shifts their frequencies, which is left out, and can change the value by a third or more. The widths and the four-phonon share may be too high, and the conductivity too low, since the crystal has stiff bonds, with phonons up to 1139 cm⁻¹, and where such bonds swing, as in a molecular ion, this method can overstate four-phonon scattering.", "Its harmonic spectrum, by frozen waves, leaves it unsettled whether any mode is imaginary."]}, "run_times": {"this_property": ["Drawing of randomly displaced supercells: 2 s on 4 vCPUs (AMD EPYC).", "r²SCAN+rVV10 single point, 82 runs: from 6 s (54 atoms, 4 k-points) to 27 s (90 atoms, 2×2×2 k-mesh) on 16 vCPUs (AMD EPYC), summing to 18 min.", "r²SCAN DFPT permittivity and Born charges with their ground state (18 atoms, 60 k-points, further k-points of its own for the field's response): 42 s on 16 vCPUs (AMD EPYC).", "phono3py and FourPhonon, phonon Boltzmann transport with three-phonon scattering and randomly sampled four-phonon processes, after a fit of force constants to given forces (18 atoms, 390 three-phonon q-points): 4.1 min on 16 vCPUs (AMD EPYC).", "Together these used 6.0 vCPU-hours."]}}